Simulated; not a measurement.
{"material": "amorphous Ga₀.₉Si₀.₁O₁.₅₅ on GaN", "family": "amorphous insulators on GaN and silicon carbide", "design": {"channel": "GaN", "host": "Ga", "guest": "Si", "share": 0.1, "nitrogen": 0}, "what": "one periodic stack of amorphous Ga₀.₉Si₀.₁O₁.₅₅ and GaN(0001), with two interfaces", "formula": "Ga166H18N120O88Si5", "method": "Quenched from the melt with the learned potential PET-MAD, and partly relaxed in r²SCAN with the channel's inner planes held. The barriers use this stack's line-up, HSE06 edges for the channel, and dielectric-dependent PBE0 edges for the vibrating glass. The channel is two mirrored halves, whose backs are capped with hydrogen and face each other across a gap.", "check_against_measurements": {"summary": "Barriers for holes were compared with 18 photoemission values from three groups, mostly of simple oxides on GaN. A change of insulator within one group's values was 0.63 eV off, against 1.03 eV for predicting no change, but among the metal oxides alone it was hardly better than predicting no change. Barriers for electrons failed the same check (1.6 eV off, no better than no change), and oxynitrides, the interface's own dipole and the other properties are unchecked.", "properties": {"barrier for holes": {"bar": "missed, with an error in a change of 0.63 eV, where 0.5 was allowed and predicting no change gives 1.03", "least_change_taken_as_resolved": "0.65 eV"}}, "failed": {"barrier for electrons": "an error in a change of 1.63 eV, against a bar of 0.50 and 1.60 for predicting no change"}}, "known_limit": "Against 12 measured cases on GaN and SiC, ten of this method's conduction edges were within about 0.8 eV, as often high as low. MgO's was about 3 eV too low, and that of an oxide of Al and Ti 1.5 eV too high. So a change in the barrier for electrons between insulators was no better than predicting none.", "caveats": ["By our own rule, a cell is partly crystallised if its cations' strongest Bragg peak is over half a perfect crystal's. Glassy ones have 0.15 to 0.4 of it, and some lie between.", "The hybrid's gaps of these glasses can miss those of real films by about 2 eV either way. Silica's is 9.9 eV against a measured 8.9 (Afanas'ev and Stesmans, 2000), and MgO's barriers on GaN are 2.3 eV for holes and 0.1 for electrons, against a measured 1.2 and 2.8 (Supardan and colleagues, 2019)."], "against_photoemission": "This very pair wasn't compared. In the check's Ga₂O₃ on GaN, the insulator's conduction edge over the channel's valence edge is 0.38 eV below one group's measured value, and the barrier for holes is within 0.1 eV of one group's measured value. This design may miss by another amount.", "quench_ps": 13.8, "partly_crystallised": false, "strongest_bragg_peak_of_the_cations": 0.181, "barriers_ev": {"electrons": 0.049, "holes": 1.961}, "r2scan_gap_at_one_k_point_ev": 2.285, "largest_force_left_ev_angstrom": 0.103, "structure_from_learned_potential": {"lattice_angstrom": [[9.567, 5.524, 0.0], [-9.567, 5.524, 0.0], [0.0, 0.0, 47.724]], "sites_fractional": [["Ga", 0.9961, 0.4963, 0.5892], ["Ga", 0.1679, 0.8354, 0.5881], ["Ga", 0.0008, 0.0049, 0.5903], ["Ga", 0.158, 0.3295, 0.5867], ["Ga", 0.3365, 0.6665, 0.5873], ["Ga", 0.3292, 0.1763, 0.5873], ["Ga", 0.4984, 0.5008, 0.5861], ["Ga", 0.6724, 0.831, 0.5875], ["Ga", 0.5007, 0.0015, 0.5865], ["Ga", 0.6572, 0.329, 0.5902], ["Ga", 0.8361, 0.666, 0.5894], ["Ga", 0.829, 0.1635, 0.5856], ["N", 0.1664, 0.6646, 0.5755], ["N", 0.3326, 0.0055, 0.5755], ["N", 0.16, 0.1652, 0.5731], ["N", 0.3296, 0.498, 0.5745], ["N", 0.5033, 0.8326, 0.5743], ["N", 0.4995, 0.3364, 0.5735], ["N", 0.6689, 0.6634, 0.5739], ["N", 0.8341, 0.9995, 0.5739], ["N", 0.6639, 0.1683, 0.574], ["N", 0.8291, 0.4954, 0.5759], ["N", 0.0007, 0.8358, 0.5759], ["N", 0.993, 0.3334, 0.5732], ["Ga", 0.1661, 0.6657, 0.534], ["Ga", 0.3329, 0.001, 0.5339], ["Ga", 0.1652, 0.1658, 0.5332], ["Ga", 0.3328, 0.4995, 0.5334], ["Ga", 0.5011, 0.8332, 0.5335], ["Ga", 0.5006, 0.3337, 0.5333], ["Ga", 0.6676, 0.6663, 0.5334], ["Ga", 0.8342, 0.9998, 0.5335], ["Ga", 0.6665, 0.1678, 0.5334], ["Ga", 0.8323, 0.4989, 0.5346], ["Ga", 0.9997, 0.8341, 0.5345], ["Ga", 0.999, 0.3339, 0.5331], ["N", 0.0, 0.5, 0.5201], ["N", 0.1667, 0.8333, 0.5201], ["N", 0.0, 0.0, 0.5201], ["N", 0.1667, 0.3333, 0.5201], ["N", 0.3333, 0.6667, 0.5201], ["N", 0.3333, 0.1667, 0.5201], ["N", 0.5, 0.5, 0.5201], ["N", 0.6667, 0.8333, 0.5201], ["N", 0.5, 0.0, 0.5201], ["N", 0.6667, 0.3333, 0.5201], ["N", 0.8333, 0.6667, 0.5201], ["N", 0.8333, 0.1667, 0.5201], ["Ga", 0.0, 0.5, 0.4791], ["Ga", 0.1667, 0.8333, 0.4791], ["Ga", 0.0, 0.0, 0.4791], ["Ga", 0.1667, 0.3333, 0.4791], ["Ga", 0.3333, 0.6667, 0.4791], ["Ga", 0.3333, 0.1667, 0.4791], ["Ga", 0.5, 0.5, 0.4791], ["Ga", 0.6667, 0.8333, 0.4791], ["Ga", 0.5, 0.0, 0.4791], ["Ga", 0.6667, 0.3333, 0.4791], ["Ga", 0.8333, 0.6667, 0.4791], ["Ga", 0.8333, 0.1667, 0.4791], ["N", 0.1667, 0.6667, 0.4657], ["N", 0.3333, 1.0, 0.4657], ["N", 0.1667, 0.1667, 0.4657], ["N", 0.3333, 0.5, 0.4657], ["N", 0.5, 0.8333, 0.4657], ["N", 0.5, 0.3333, 0.4657], ["N", 0.6667, 0.6667, 0.4657], ["N", 0.8333, 1.0, 0.4657], ["N", 0.6667, 0.1667, 0.4657], ["N", 0.8333, 0.5, 0.4657], ["N", 0.0, 0.8333, 0.4657], ["N", 1.0, 0.3333, 0.4657], ["Ga", 0.1667, 0.6667, 0.4246], ["Ga", 0.3333, 1.0, 0.4246], ["Ga", 0.1667, 0.1667, 0.4246], ["Ga", 0.3333, 0.5, 0.4246], ["Ga", 0.5, 0.8333, 0.4246], ["Ga", 0.5, 0.3333, 0.4246], ["Ga", 0.6667, 0.6667, 0.4246], ["Ga", 0.8333, 1.0, 0.4246], ["Ga", 0.6667, 0.1667, 0.4246], ["Ga", 0.8333, 0.5, 0.4246], ["Ga", 0.0, 0.8333, 0.4246], ["Ga", 1.0, 0.3333, 0.4246], ["N", 0.0, 0.5, 0.4112], ["N", 0.1667, 0.8333, 0.4112], ["N", 0.0, 0.0, 0.4112], ["N", 0.1667, 0.3333, 0.4112], ["N", 0.3333, 0.6667, 0.4112], ["N", 0.3333, 0.1667, 0.4112], ["N", 0.5, 0.5, 0.4112], ["N", 0.6667, 0.8333, 0.4112], ["N", 0.5, 0.0, 0.4112], ["N", 0.6667, 0.3333, 0.4112], ["N", 0.8333, 0.6667, 0.4112], ["N", 0.8333, 0.1667, 0.4112], ["Ga", 0.0, 0.5, 0.3702], ["Ga", 0.1667, 0.8333, 0.3702], ["Ga", 0.0, 0.0, 0.3702], ["Ga", 0.1667, 0.3333, 0.3702], ["Ga", 0.3333, 0.6667, 0.3702], ["Ga", 0.3333, 0.1667, 0.3702], ["Ga", 0.5, 0.5, 0.3702], ["Ga", 0.6667, 0.8333, 0.3702], ["Ga", 0.5, 0.0, 0.3702], ["Ga", 0.6667, 0.3333, 0.3702], ["Ga", 0.8333, 0.6667, 0.3702], ["Ga", 0.8333, 0.1667, 0.3702], ["N", 0.1667, 0.6667, 0.3568], ["N", 0.3333, 1.0, 0.3568], ["N", 0.1667, 0.1667, 0.3568], ["N", 0.3333, 0.5, 0.3568], ["N", 0.5, 0.8333, 0.3568], ["N", 0.5, 0.3333, 0.3568], ["N", 0.6667, 0.6667, 0.3568], ["N", 0.8333, 1.0, 0.3568], ["N", 0.6667, 0.1667, 0.3568], ["N", 0.8333, 0.5, 0.3568], ["N", 0.0, 0.8333, 0.3568], ["N", 1.0, 0.3333, 0.3568], ["H", 0.3333, 1.0, 0.3354], ["H", 0.1667, 0.1667, 0.3354], ["H", 0.3333, 0.5, 0.3354], ["H", 0.5, 0.8333, 0.3354], ["H", 0.6667, 0.6667, 0.3354], ["H", 0.6667, 0.1667, 0.3354], ["H", 0.8333, 0.5, 0.3354], ["H", 0.0, 0.8333, 0.3354], ["H", 1.0, 0.3333, 0.3354], ["Ga", 0.003, 0.4999, 0.0023], ["Ga", 0.1665, 0.8307, 0.9997], ["Ga", 0.009, 0.0014, 0.9998], ["Ga", 0.1682, 0.3335, 0.9995], ["Ga", 0.3303, 0.6603, 0.0019], ["Ga", 0.3496, 0.1653, 0.9981], ["Ga", 0.4987, 0.4975, 0.9966], ["Ga", 0.6766, 0.8334, 0.0013], ["Ga", 0.5033, 0.9944, 0.0003], ["Ga", 0.6772, 0.3382, 0.9992], ["Ga", 0.8363, 0.6707, 0.0006], ["Ga", 0.8364, 0.167, 0.0019], ["N", 0.1694, 0.6678, 0.0146], ["N", 0.3372, 0.997, 0.0135], ["N", 0.1789, 0.1691, 0.0111], ["N", 0.3345, 0.4956, 0.0136], ["N", 0.5047, 0.8282, 0.0134], ["N", 0.5071, 0.3357, 0.0118], ["N", 0.665, 0.6615, 0.0131], ["N", 0.841, 0.0006, 0.0139], ["N", 0.6649, 0.1656, 0.0134], ["N", 0.8376, 0.5035, 0.014], ["N", 0.0032, 0.8351, 0.0141], ["N", 0.0051, 0.3346, 0.0149], ["Ga", 0.1672, 0.6675, 0.0549], ["Ga", 0.3336, 0.9998, 0.0541], ["Ga", 0.1689, 0.1672, 0.0533], ["Ga", 0.3339, 0.4989, 0.0542], ["Ga", 0.5006, 0.8327, 0.0544], ["Ga", 0.5008, 0.3341, 0.0533], ["Ga", 0.6656, 0.6649, 0.054], ["Ga", 0.8345, 0.9999, 0.0546], ["Ga", 0.6658, 0.1668, 0.0542], ["Ga", 0.8335, 0.5004, 0.0546], ["Ga", 0.0006, 0.8336, 0.0545], ["Ga", 0.0013, 0.3339, 0.055], ["N", 0.0, 0.5, 0.0678], ["N", 0.1667, 0.8333, 0.0678], ["N", 0.0, 0.0, 0.0678], ["N", 0.1667, 0.3333, 0.0678], ["N", 0.3333, 0.6667, 0.0678], ["N", 0.3333, 0.1667, 0.0678], ["N", 0.5, 0.5, 0.0678], ["N", 0.6667, 0.8333, 0.0678], ["N", 0.5, 0.0, 0.0678], ["N", 0.6667, 0.3333, 0.0678], ["N", 0.8333, 0.6667, 0.0678], ["N", 0.8333, 0.1667, 0.0678], ["Ga", 0.0, 0.5, 0.1088], ["Ga", 0.1667, 0.8333, 0.1088], ["Ga", 0.0, 0.0, 0.1088], ["Ga", 0.1667, 0.3333, 0.1088], ["Ga", 0.3333, 0.6667, 0.1088], ["Ga", 0.3333, 0.1667, 0.1088], ["Ga", 0.5, 0.5, 0.1088], ["Ga", 0.6667, 0.8333, 0.1088], ["Ga", 0.5, 0.0, 0.1088], ["Ga", 0.6667, 0.3333, 0.1088], ["Ga", 0.8333, 0.6667, 0.1088], ["Ga", 0.8333, 0.1667, 0.1088], ["N", 0.1667, 0.6667, 0.1223], ["N", 0.3333, 1.0, 0.1223], ["N", 0.1667, 0.1667, 0.1223], ["N", 0.3333, 0.5, 0.1223], ["N", 0.5, 0.8333, 0.1223], ["N", 0.5, 0.3333, 0.1223], ["N", 0.6667, 0.6667, 0.1223], ["N", 0.8333, 1.0, 0.1223], ["N", 0.6667, 0.1667, 0.1223], ["N", 0.8333, 0.5, 0.1223], ["N", 0.0, 0.8333, 0.1223], ["N", 1.0, 0.3333, 0.1223], ["Ga", 0.1667, 0.6667, 0.1633], ["Ga", 0.3333, 1.0, 0.1633], ["Ga", 0.1667, 0.1667, 0.1633], ["Ga", 0.3333, 0.5, 0.1633], ["Ga", 0.5, 0.8333, 0.1633], ["Ga", 0.5, 0.3333, 0.1633], ["Ga", 0.6667, 0.6667, 0.1633], ["Ga", 0.8333, 1.0, 0.1633], ["Ga", 0.6667, 0.1667, 0.1633], ["Ga", 0.8333, 0.5, 0.1633], ["Ga", 0.0, 0.8333, 0.1633], ["Ga", 1.0, 0.3333, 0.1633], ["N", 0.0, 0.5, 0.1767], ["N", 0.1667, 0.8333, 0.1767], ["N", 0.0, 0.0, 0.1767], ["N", 0.1667, 0.3333, 0.1767], ["N", 0.3333, 0.6667, 0.1767], ["N", 0.3333, 0.1667, 0.1767], ["N", 0.5, 0.5, 0.1767], ["N", 0.6667, 0.8333, 0.1767], ["N", 0.5, 0.0, 0.1767], ["N", 0.6667, 0.3333, 0.1767], ["N", 0.8333, 0.6667, 0.1767], ["N", 0.8333, 0.1667, 0.1767], ["Ga", 0.0, 0.5, 0.2177], ["Ga", 0.1667, 0.8333, 0.2177], ["Ga", 0.0, 0.0, 0.2177], ["Ga", 0.1667, 0.3333, 0.2177], ["Ga", 0.3333, 0.6667, 0.2177], ["Ga", 0.3333, 0.1667, 0.2177], ["Ga", 0.5, 0.5, 0.2177], ["Ga", 0.6667, 0.8333, 0.2177], ["Ga", 0.5, 0.0, 0.2177], ["Ga", 0.6667, 0.3333, 0.2177], ["Ga", 0.8333, 0.6667, 0.2177], ["Ga", 0.8333, 0.1667, 0.2177], ["N", 0.1667, 0.6667, 0.2311], ["N", 0.3333, 1.0, 0.2311], ["N", 0.1667, 0.1667, 0.2311], ["N", 0.3333, 0.5, 0.2311], ["N", 0.5, 0.8333, 0.2311], ["N", 0.5, 0.3333, 0.2311], ["N", 0.6667, 0.6667, 0.2311], ["N", 0.8333, 1.0, 0.2311], ["N", 0.6667, 0.1667, 0.2311], ["N", 0.8333, 0.5, 0.2311], ["N", 0.0, 0.8333, 0.2311], ["N", 1.0, 0.3333, 0.2311], ["H", 0.3333, 1.0, 0.2525], ["H", 0.1667, 0.1667, 0.2525], ["H", 0.3333, 0.5, 0.2525], ["H", 0.5, 0.8333, 0.2525], ["H", 0.6667, 0.6667, 0.2525], ["H", 0.6667, 0.1667, 0.2525], ["H", 0.8333, 0.5, 0.2525], ["H", 0.0, 0.8333, 0.2525], ["H", 1.0, 0.3333, 0.2525], ["Ga", 0.3454, 0.8296, 0.6445], ["O", 0.1099, 0.3317, 0.623], ["O", 0.1961, 0.5884, 0.9096], ["O", 0.9813, 0.6899, 0.682], ["O", 0.1473, 0.8027, 0.7729], ["O", 0.7123, 0.382, 0.9604], ["O", 0.918, 0.5752, 0.9096], ["O", 0.1459, 0.3367, 0.9602], ["Ga", 0.6932, 0.5577, 0.7256], ["O", 0.3257, 0.2623, 0.8508], ["Ga", 0.3257, 0.8862, 0.7595], ["Si", 0.4268, 0.1912, 0.7714], ["O", 0.1046, 0.5967, 0.7326], ["Ga", 0.575, 0.2566, 0.9363], ["O", 0.3044, 0.8958, 0.7213], ["Ga", 0.33, 0.9616, 0.9468], ["O", 0.115, 0.9735, 0.8236], ["O", 0.5805, 0.312, 0.7645], ["O", 0.602, 0.0062, 0.7208], ["O", 0.6505, 0.1486, 0.9204], ["O", 0.3918, 0.6962, 0.7096], ["O", 0.8814, 0.043, 0.7283], ["Ga", 0.7127, 0.6659, 0.6482], ["Ga", 0.0463, 0.6128, 0.7789], ["O", 0.9365, 0.6644, 0.8048], ["Ga", 0.8148, 0.8659, 0.7458], ["O", 0.8414, 0.1984, 0.9661], ["Si", 0.494, 0.9317, 0.8423], ["O", 0.3645, 0.2297, 0.7998], ["O", 0.0109, 0.5116, 0.8521], ["Ga", 0.8509, 0.8662, 0.9408], ["O", 0.8825, 0.4624, 0.7666], ["Ga", 0.4772, 0.3409, 0.6439], ["O", 0.6802, 0.8314, 0.9616], ["O", 0.7102, 0.8401, 0.7817], ["O", 0.5005, 0.9821, 0.6247], ["Si", 0.9176, 0.7035, 0.891], ["O", 0.7687, 0.2592, 0.667], ["O", 0.5256, 0.3393, 0.9107], ["O", 0.5166, 0.2191, 0.6995], ["Ga", 0.127, 0.0549, 0.7365], ["O", 0.7283, 0.1116, 0.7743], ["O", 0.0134, 0.0068, 0.9607], ["O", 0.1747, 0.2337, 0.7225], ["O", 0.1822, 0.8161, 0.6265], ["O", 0.9088, 0.2869, 0.7227], ["O", 0.9756, 0.3524, 0.9182], ["O", 0.3973, 0.5048, 0.8934], ["O", 0.4973, 0.4736, 0.7215], ["O", 0.6324, 0.4789, 0.6673], ["Ga", 0.7207, 0.4528, 0.7849], ["Ga", 0.5391, 0.9801, 0.9029], ["O", 0.8255, 0.6303, 0.8633], ["O", 0.9991, 0.9429, 0.7642], ["O", 0.3291, 0.2464, 0.672], ["Ga", 0.7671, 0.1196, 0.7375], ["O", 0.3667, 0.9842, 0.8458], ["O", 0.0794, 0.9548, 0.7038], ["Ga", 0.6531, 0.0792, 0.6495], ["O", 0.2303, 0.2523, 0.9144], ["Ga", 0.0394, 0.4642, 0.8874], ["Ga", 0.3508, 0.6471, 0.798], ["Ga", 0.8537, 0.9673, 0.647], ["O", 0.475, 0.9369, 0.674], ["O", 0.8967, 0.0624, 0.9212], ["Ga", 0.6845, 0.3527, 0.6802], ["Ga", 0.0114, 0.2082, 0.7077], ["Ga", 0.0424, 0.8595, 0.7946], ["O", 0.3783, 0.6854, 0.6269], ["O", 0.8577, 0.6557, 0.628], ["O", 0.8494, 0.8236, 0.6709], ["O", 0.72, 0.598, 0.764], ["Ga", 0.1002, 0.4236, 0.8289], ["Ga", 0.9501, 0.3113, 0.6438], ["Ga", 0.6172, 0.648, 0.787], ["Ga", 0.5841, 0.8461, 0.694], ["O", 0.1675, 0.8446, 0.9619], ["O", 0.852, 0.7399, 0.7221], ["Ga", 0.8782, 0.5501, 0.8374], ["O", 0.1593, 0.5737, 0.8002], ["O", 0.6085, 0.0537, 0.8189], ["Ga", 0.4621, 0.6202, 0.7335], ["Ga", 0.8728, 0.5515, 0.9466], ["O", 0.9841, 0.4884, 0.6296], ["Ga", 0.4974, 0.783, 0.9515], ["O", 0.0199, 0.0437, 0.6285], ["O", 0.6007, 0.9892, 0.8683], ["O", 0.6406, 0.7727, 0.7257], ["O", 0.4737, 0.4915, 0.9589], ["O", 0.3029, 0.4622, 0.662], ["Si", 0.4257, 0.592, 0.6471], ["Ga", 0.1944, 0.2695, 0.6492], ["Ga", 0.4051, 0.3952, 0.821], ["O", 0.8532, 0.7823, 0.9087], ["Ga", 0.2525, 0.3288, 0.8785], ["O", 0.2067, 0.6955, 0.6683], ["O", 0.3625, 0.9615, 0.9085], ["O", 0.5086, 0.8021, 0.9136], ["Ga", 0.5987, 0.9304, 0.7887], ["O", 0.0146, 0.5293, 0.9639], ["O", 0.322, 0.6418, 0.9627], ["O", 0.5937, 0.2869, 0.6268], ["O", 0.7288, 0.82, 0.6234], ["O", 0.8139, 0.1482, 0.6245], ["O", 0.7728, 0.4548, 0.7126], ["Ga", 0.4668, 0.0364, 0.7047], ["Ga", 0.8283, 0.1816, 0.9296], ["Ga", 0.0727, 0.1702, 0.9377], ["O", 0.9549, 0.2696, 0.8142], ["O", 0.7545, 0.3795, 0.8175], ["O", 0.4833, 0.803, 0.821], ["O", 0.7291, 0.9862, 0.6703], ["O", 0.4795, 0.9401, 0.962], ["O", 0.4123, 0.1486, 0.9603], ["Ga", 0.2308, 0.7083, 0.7058], ["O", 0.8468, 0.6905, 0.9622], ["Ga", 0.1384, 0.4926, 0.9442], ["O", 0.5571, 0.6951, 0.6672], ["Ga", 0.9243, 0.4582, 0.729], ["Si", 0.9502, 0.8072, 0.6939], ["Ga", 0.0318, 0.6646, 0.6467], ["Ga", 0.4234, 0.4087, 0.9253], ["Ga", 0.7775, 0.2214, 0.8087], ["O", 0.1229, 0.372, 0.8665], ["O", 0.5899, 0.5149, 0.8129], ["O", 0.023, 0.2293, 0.6702], ["Ga", 0.2544, 0.8606, 0.877], ["Ga", 0.2925, 0.0963, 0.8305], ["O", 0.4263, 0.8053, 0.7703], ["O", 0.0794, 0.8117, 0.882], ["O", 0.3185, 0.2583, 0.6206], ["O", 0.4371, 0.5782, 0.7717], ["Ga", 0.3697, 0.6569, 0.8922], ["O", 0.412, 0.0446, 0.78], ["O", 0.3038, 0.4848, 0.822], ["O", 0.3271, 0.1582, 0.7431], ["O", 0.3486, 0.7691, 0.8656], ["Ga", 0.3754, 0.286, 0.7092], ["O", 0.5135, 0.5343, 0.6261]]}, "structure_after_r2scan": {"lattice_angstrom": [[9.567, 5.524, 0.0], [-9.567, 5.524, 0.0], [0.0, 0.0, 47.724]], "sites_fractional": [["Ga", 0.9949, 0.497, 0.5892], ["Ga", 0.1662, 0.836, 0.5879], ["Ga", 0.9987, 0.0047, 0.5904], ["Ga", 0.1567, 0.3298, 0.5867], ["Ga", 0.3348, 0.6674, 0.5872], ["Ga", 0.3275, 0.1769, 0.5876], ["Ga", 0.4968, 0.5015, 0.5863], ["Ga", 0.6707, 0.8312, 0.5875], ["Ga", 0.4992, 0.0019, 0.5866], ["Ga", 0.6554, 0.3295, 0.5902], ["Ga", 0.8345, 0.6661, 0.5894], ["Ga", 0.8275, 0.1641, 0.5857], ["N", 0.1651, 0.6653, 0.5755], ["N", 0.3313, 0.0061, 0.5756], ["N", 0.1585, 0.1654, 0.5732], ["N", 0.3284, 0.4987, 0.5747], ["N", 0.502, 0.8333, 0.5744], ["N", 0.4976, 0.3369, 0.5736], ["N", 0.6674, 0.6636, 0.574], ["N", 0.8324, 0.9999, 0.574], ["N", 0.6624, 0.1688, 0.5742], ["N", 0.828, 0.4959, 0.5759], ["N", 0.999, 0.8359, 0.5759], ["N", 0.9918, 0.3339, 0.5734], ["Ga", 0.1659, 0.6658, 0.534], ["Ga", 0.3328, 0.0013, 0.534], ["Ga", 0.1651, 0.1658, 0.5333], ["Ga", 0.3326, 0.4996, 0.5334], ["Ga", 0.501, 0.8335, 0.5335], ["Ga", 0.5004, 0.3338, 0.5333], ["Ga", 0.6675, 0.6663, 0.5335], ["Ga", 0.8341, 1.0, 0.5335], ["Ga", 0.6663, 0.1679, 0.5335], ["Ga", 0.8322, 0.499, 0.5346], ["Ga", 0.9994, 0.8342, 0.5344], ["Ga", 0.9989, 0.334, 0.5331], ["N", 0.0, 0.5, 0.5201], ["N", 0.1667, 0.8333, 0.5201], ["N", 0.0, 0.0, 0.5201], ["N", 0.1667, 0.3333, 0.5201], ["N", 0.3333, 0.6667, 0.5201], ["N", 0.3333, 0.1667, 0.5201], ["N", 0.5, 0.5, 0.5201], ["N", 0.6667, 0.8333, 0.5201], ["N", 0.5, 0.0, 0.5201], ["N", 0.6667, 0.3333, 0.5201], ["N", 0.8333, 0.6667, 0.5201], ["N", 0.8333, 0.1667, 0.5201], ["Ga", 0.0, 0.5, 0.4791], ["Ga", 0.1667, 0.8333, 0.4791], ["Ga", 0.0, 0.0, 0.4791], ["Ga", 0.1667, 0.3333, 0.4791], ["Ga", 0.3333, 0.6667, 0.4791], ["Ga", 0.3333, 0.1667, 0.4791], ["Ga", 0.5, 0.5, 0.4791], ["Ga", 0.6667, 0.8333, 0.4791], ["Ga", 0.5, 0.0, 0.4791], ["Ga", 0.6667, 0.3333, 0.4791], ["Ga", 0.8333, 0.6667, 0.4791], ["Ga", 0.8333, 0.1667, 0.4791], ["N", 0.1667, 0.6667, 0.4657], ["N", 0.3333, 1.0, 0.4657], ["N", 0.1667, 0.1667, 0.4657], ["N", 0.3333, 0.5, 0.4657], ["N", 0.5, 0.8333, 0.4657], ["N", 0.5, 0.3333, 0.4657], ["N", 0.6667, 0.6667, 0.4657], ["N", 0.8333, 1.0, 0.4657], ["N", 0.6667, 0.1667, 0.4657], ["N", 0.8333, 0.5, 0.4657], ["N", 0.0, 0.8333, 0.4657], ["N", 1.0, 0.3333, 0.4657], ["Ga", 0.1667, 0.6667, 0.4246], ["Ga", 0.3333, 1.0, 0.4246], ["Ga", 0.1667, 0.1667, 0.4246], ["Ga", 0.3333, 0.5, 0.4246], ["Ga", 0.5, 0.8333, 0.4246], ["Ga", 0.5, 0.3333, 0.4246], ["Ga", 0.6667, 0.6667, 0.4246], ["Ga", 0.8333, 1.0, 0.4246], ["Ga", 0.6667, 0.1667, 0.4246], ["Ga", 0.8333, 0.5, 0.4246], ["Ga", 0.0, 0.8333, 0.4246], ["Ga", 1.0, 0.3333, 0.4246], ["N", 0.0, 0.5, 0.4112], ["N", 0.1667, 0.8333, 0.4112], ["N", 0.0, 0.0, 0.4112], ["N", 0.1667, 0.3333, 0.4112], ["N", 0.3333, 0.6667, 0.4112], ["N", 0.3333, 0.1667, 0.4112], ["N", 0.5, 0.5, 0.4112], ["N", 0.6667, 0.8333, 0.4112], ["N", 0.5, 0.0, 0.4112], ["N", 0.6667, 0.3333, 0.4112], ["N", 0.8333, 0.6667, 0.4112], ["N", 0.8333, 0.1667, 0.4112], ["Ga", 0.0, 0.5, 0.3702], ["Ga", 0.1667, 0.8333, 0.3702], ["Ga", 0.0, 0.0, 0.3702], ["Ga", 0.1667, 0.3333, 0.3702], ["Ga", 0.3333, 0.6667, 0.3702], ["Ga", 0.3333, 0.1667, 0.3702], ["Ga", 0.5, 0.5, 0.3702], ["Ga", 0.6667, 0.8333, 0.3702], ["Ga", 0.5, 0.0, 0.3702], ["Ga", 0.6667, 0.3333, 0.3702], ["Ga", 0.8333, 0.6667, 0.3702], ["Ga", 0.8333, 0.1667, 0.3702], ["N", 0.1667, 0.6667, 0.3568], ["N", 0.3333, 1.0, 0.3568], ["N", 0.1667, 0.1667, 0.3568], ["N", 0.3333, 0.5, 0.3568], ["N", 0.5, 0.8333, 0.3568], ["N", 0.5, 0.3333, 0.3568], ["N", 0.6667, 0.6667, 0.3568], ["N", 0.8333, 1.0, 0.3568], ["N", 0.6667, 0.1667, 0.3568], ["N", 0.8333, 0.5, 0.3568], ["N", 0.0, 0.8333, 0.3568], ["N", 1.0, 0.3333, 0.3568], ["H", 0.3333, 1.0, 0.3354], ["H", 0.1667, 0.1667, 0.3354], ["H", 0.3333, 0.5, 0.3354], ["H", 0.5, 0.8333, 0.3354], ["H", 0.6667, 0.6667, 0.3354], ["H", 0.6667, 0.1667, 0.3354], ["H", 0.8333, 0.5, 0.3354], ["H", 0.0, 0.8333, 0.3354], ["H", 1.0, 0.3333, 0.3354], ["Ga", 0.0024, 0.5015, 0.0024], ["Ga", 0.1661, 0.8316, 0.9997], ["Ga", 0.0081, 0.0014, 0.9999], ["Ga", 0.1677, 0.3334, 0.9995], ["Ga", 0.3296, 0.6605, 0.0018], ["Ga", 0.3492, 0.1659, 0.9982], ["Ga", 0.498, 0.4976, 0.9968], ["Ga", 0.6756, 0.8339, 0.0012], ["Ga", 0.5043, 0.9962, 0.0001], ["Ga", 0.6762, 0.3378, 0.9991], ["Ga", 0.8352, 0.6708, 0.0008], ["Ga", 0.835, 0.1677, 0.0016], ["N", 0.1691, 0.6684, 0.0146], ["N", 0.3372, 0.9977, 0.0133], ["N", 0.1783, 0.1692, 0.011], ["N", 0.3336, 0.4959, 0.0136], ["N", 0.504, 0.8288, 0.0132], ["N", 0.5067, 0.3362, 0.0118], ["N", 0.6644, 0.6621, 0.0131], ["N", 0.8406, 0.0015, 0.0137], ["N", 0.6643, 0.1667, 0.0139], ["N", 0.8368, 0.5037, 0.014], ["N", 0.0026, 0.8352, 0.0141], ["N", 0.0035, 0.3344, 0.0144], ["Ga", 0.1672, 0.6676, 0.0549], ["Ga", 0.3338, 0.9998, 0.0541], ["Ga", 0.1689, 0.1673, 0.0534], ["Ga", 0.3337, 0.499, 0.0542], ["Ga", 0.5006, 0.8329, 0.0544], ["Ga", 0.5009, 0.3341, 0.0533], ["Ga", 0.6655, 0.6651, 0.054], ["Ga", 0.8344, 0.0002, 0.0545], ["Ga", 0.6656, 0.1669, 0.0544], ["Ga", 0.8332, 0.5004, 0.0546], ["Ga", 0.0005, 0.8336, 0.0545], ["Ga", 0.0008, 0.3336, 0.0548], ["N", 0.0, 0.5, 0.0678], ["N", 0.1667, 0.8333, 0.0678], ["N", 0.0, 0.0, 0.0678], ["N", 0.1667, 0.3333, 0.0678], ["N", 0.3333, 0.6667, 0.0678], ["N", 0.3333, 0.1667, 0.0678], ["N", 0.5, 0.5, 0.0678], ["N", 0.6667, 0.8333, 0.0678], ["N", 0.5, 0.0, 0.0678], ["N", 0.6667, 0.3333, 0.0678], ["N", 0.8333, 0.6667, 0.0678], ["N", 0.8333, 0.1667, 0.0678], ["Ga", 0.0, 0.5, 0.1088], ["Ga", 0.1667, 0.8333, 0.1088], ["Ga", 0.0, 0.0, 0.1088], ["Ga", 0.1667, 0.3333, 0.1088], ["Ga", 0.3333, 0.6667, 0.1088], ["Ga", 0.3333, 0.1667, 0.1088], ["Ga", 0.5, 0.5, 0.1088], ["Ga", 0.6667, 0.8333, 0.1088], ["Ga", 0.5, 0.0, 0.1088], ["Ga", 0.6667, 0.3333, 0.1088], ["Ga", 0.8333, 0.6667, 0.1088], ["Ga", 0.8333, 0.1667, 0.1088], ["N", 0.1667, 0.6667, 0.1223], ["N", 0.3333, 1.0, 0.1223], ["N", 0.1667, 0.1667, 0.1223], ["N", 0.3333, 0.5, 0.1223], ["N", 0.5, 0.8333, 0.1223], ["N", 0.5, 0.3333, 0.1223], ["N", 0.6667, 0.6667, 0.1223], ["N", 0.8333, 1.0, 0.1223], ["N", 0.6667, 0.1667, 0.1223], ["N", 0.8333, 0.5, 0.1223], ["N", 0.0, 0.8333, 0.1223], ["N", 1.0, 0.3333, 0.1223], ["Ga", 0.1667, 0.6667, 0.1633], ["Ga", 0.3333, 1.0, 0.1633], ["Ga", 0.1667, 0.1667, 0.1633], ["Ga", 0.3333, 0.5, 0.1633], ["Ga", 0.5, 0.8333, 0.1633], ["Ga", 0.5, 0.3333, 0.1633], ["Ga", 0.6667, 0.6667, 0.1633], ["Ga", 0.8333, 1.0, 0.1633], ["Ga", 0.6667, 0.1667, 0.1633], ["Ga", 0.8333, 0.5, 0.1633], ["Ga", 0.0, 0.8333, 0.1633], ["Ga", 1.0, 0.3333, 0.1633], ["N", 0.0, 0.5, 0.1767], ["N", 0.1667, 0.8333, 0.1767], ["N", 0.0, 0.0, 0.1767], ["N", 0.1667, 0.3333, 0.1767], ["N", 0.3333, 0.6667, 0.1767], ["N", 0.3333, 0.1667, 0.1767], ["N", 0.5, 0.5, 0.1767], ["N", 0.6667, 0.8333, 0.1767], ["N", 0.5, 0.0, 0.1767], ["N", 0.6667, 0.3333, 0.1767], ["N", 0.8333, 0.6667, 0.1767], ["N", 0.8333, 0.1667, 0.1767], ["Ga", 0.0, 0.5, 0.2177], ["Ga", 0.1667, 0.8333, 0.2177], ["Ga", 0.0, 0.0, 0.2177], ["Ga", 0.1667, 0.3333, 0.2177], ["Ga", 0.3333, 0.6667, 0.2177], ["Ga", 0.3333, 0.1667, 0.2177], ["Ga", 0.5, 0.5, 0.2177], ["Ga", 0.6667, 0.8333, 0.2177], ["Ga", 0.5, 0.0, 0.2177], ["Ga", 0.6667, 0.3333, 0.2177], ["Ga", 0.8333, 0.6667, 0.2177], ["Ga", 0.8333, 0.1667, 0.2177], ["N", 0.1667, 0.6667, 0.2311], ["N", 0.3333, 1.0, 0.2311], ["N", 0.1667, 0.1667, 0.2311], ["N", 0.3333, 0.5, 0.2311], ["N", 0.5, 0.8333, 0.2311], ["N", 0.5, 0.3333, 0.2311], ["N", 0.6667, 0.6667, 0.2311], ["N", 0.8333, 1.0, 0.2311], ["N", 0.6667, 0.1667, 0.2311], ["N", 0.8333, 0.5, 0.2311], ["N", 0.0, 0.8333, 0.2311], ["N", 1.0, 0.3333, 0.2311], ["H", 0.3333, 1.0, 0.2525], ["H", 0.1667, 0.1667, 0.2525], ["H", 0.3333, 0.5, 0.2525], ["H", 0.5, 0.8333, 0.2525], ["H", 0.6667, 0.6667, 0.2525], ["H", 0.6667, 0.1667, 0.2525], ["H", 0.8333, 0.5, 0.2525], ["H", 0.0, 0.8333, 0.2525], ["H", 1.0, 0.3333, 0.2525], ["Ga", 0.342, 0.8319, 0.6447], ["O", 0.1063, 0.3305, 0.623], ["O", 0.1929, 0.5896, 0.9096], ["O", 0.9771, 0.6906, 0.6822], ["O", 0.1361, 0.7985, 0.7729], ["O", 0.7092, 0.3845, 0.9604], ["O", 0.9153, 0.5767, 0.9096], ["O", 0.1355, 0.3329, 0.9604], ["Ga", 0.6874, 0.5593, 0.7256], ["O", 0.3189, 0.2612, 0.8514], ["Ga", 0.3152, 0.883, 0.7599], ["Si", 0.4181, 0.1884, 0.7721], ["O", 0.0999, 0.5955, 0.7321], ["Ga", 0.5734, 0.2575, 0.9362], ["O", 0.2987, 0.8962, 0.7217], ["Ga", 0.3275, 0.9623, 0.947], ["O", 0.1101, 0.9732, 0.8236], ["O", 0.5735, 0.3052, 0.765], ["O", 0.598, 0.0074, 0.7211], ["O", 0.6485, 0.1534, 0.9188], ["O", 0.3879, 0.6995, 0.7102], ["O", 0.8761, 0.0433, 0.7286], ["Ga", 0.7089, 0.6653, 0.6483], ["Ga", 0.0367, 0.6107, 0.7805], ["O", 0.9283, 0.663, 0.8058], ["Ga", 0.8091, 0.8661, 0.7462], ["O", 0.802, 0.1773, 0.966], ["Si", 0.4853, 0.9278, 0.8426], ["O", 0.3586, 0.23, 0.8004], ["O", 0.0017, 0.5093, 0.8526], ["Ga", 0.8465, 0.8621, 0.9415], ["O", 0.8764, 0.4615, 0.7669], ["Ga", 0.4744, 0.3428, 0.6441], ["O", 0.6766, 0.8284, 0.9615], ["O", 0.7018, 0.8376, 0.7817], ["O", 0.498, 0.984, 0.6249], ["Si", 0.9123, 0.704, 0.8912], ["O", 0.7635, 0.2609, 0.6673], ["O", 0.5242, 0.3418, 0.9107], ["O", 0.5097, 0.2189, 0.7001], ["Ga", 0.1199, 0.0552, 0.7369], ["O", 0.7224, 0.1096, 0.7749], ["O", 0.009, 0.0059, 0.9607], ["O", 0.1689, 0.2337, 0.7226], ["O", 0.1787, 0.8167, 0.6264], ["O", 0.903, 0.2874, 0.7231], ["O", 0.9716, 0.3546, 0.9188], ["O", 0.3925, 0.5047, 0.8937], ["O", 0.491, 0.474, 0.7219], ["O", 0.629, 0.4803, 0.6679], ["Ga", 0.7128, 0.4489, 0.7849], ["Ga", 0.5358, 0.9815, 0.903], ["O", 0.8171, 0.6292, 0.8638], ["O", 0.9921, 0.9419, 0.7646], ["O", 0.3263, 0.2509, 0.6724], ["Ga", 0.7626, 0.1203, 0.7381], ["O", 0.3599, 0.9826, 0.8462], ["O", 0.0727, 0.9557, 0.7041], ["Ga", 0.6503, 0.0818, 0.6498], ["O", 0.2273, 0.252, 0.9147], ["Ga", 0.0341, 0.4656, 0.8879], ["Ga", 0.343, 0.6451, 0.7984], ["Ga", 0.8481, 0.9652, 0.6471], ["O", 0.4706, 0.9384, 0.6744], ["O", 0.8942, 0.0653, 0.9212], ["Ga", 0.6785, 0.3521, 0.6812], ["Ga", 0.0055, 0.2089, 0.7079], ["Ga", 0.0343, 0.8577, 0.795], ["O", 0.3749, 0.6872, 0.6269], ["O", 0.8545, 0.6563, 0.6281], ["O", 0.8432, 0.8222, 0.6714], ["O", 0.7105, 0.5935, 0.7644], ["Ga", 0.0932, 0.422, 0.8296], ["Ga", 0.9478, 0.3126, 0.6438], ["Ga", 0.6102, 0.6458, 0.7875], ["Ga", 0.5793, 0.8474, 0.6941], ["O", 0.1648, 0.8443, 0.9619], ["O", 0.8477, 0.7395, 0.7226], ["Ga", 0.8669, 0.5458, 0.8381], ["O", 0.1516, 0.5722, 0.8011], ["O", 0.5992, 0.0506, 0.8191], ["Ga", 0.4572, 0.622, 0.7339], ["Ga", 0.8703, 0.5519, 0.9466], ["O", 0.9825, 0.4898, 0.6297], ["Ga", 0.4947, 0.7837, 0.9514], ["O", 0.0132, 0.0405, 0.6285], ["O", 0.5939, 0.9859, 0.8683], ["O", 0.6364, 0.7719, 0.7257], ["O", 0.4688, 0.4913, 0.9591], ["O", 0.2986, 0.4665, 0.6622], ["Si", 0.4226, 0.5954, 0.6473], ["Ga", 0.1939, 0.2759, 0.6498], ["Ga", 0.3983, 0.394, 0.8217], ["O", 0.8489, 0.7835, 0.9088], ["Ga", 0.2472, 0.3291, 0.879], ["O", 0.2032, 0.697, 0.6683], ["O", 0.3577, 0.9601, 0.9086], ["O", 0.5045, 0.8026, 0.9136], ["Ga", 0.5911, 0.9278, 0.789], ["O", 0.0108, 0.5281, 0.9639], ["O", 0.3186, 0.6416, 0.9626], ["O", 0.5911, 0.2903, 0.6269], ["O", 0.7228, 0.8185, 0.6237], ["O", 0.8104, 0.151, 0.6246], ["O", 0.7668, 0.455, 0.7134], ["Ga", 0.462, 0.0366, 0.7053], ["Ga", 0.8252, 0.1833, 0.9296], ["Ga", 0.0694, 0.168, 0.9375], ["O", 0.946, 0.2683, 0.8152], ["O", 0.7467, 0.3774, 0.8177], ["O", 0.4755, 0.8001, 0.8213], ["O", 0.7257, 0.9877, 0.6704], ["O", 0.4761, 0.9397, 0.9618], ["O", 0.4099, 0.1495, 0.96], ["Ga", 0.2262, 0.7093, 0.7059], ["O", 0.8445, 0.6912, 0.9622], ["Ga", 0.1365, 0.4941, 0.9442], ["O", 0.552, 0.698, 0.6676], ["Ga", 0.9196, 0.4592, 0.7295], ["Si", 0.9449, 0.8069, 0.6943], ["Ga", 0.0284, 0.6658, 0.6468], ["Ga", 0.4211, 0.4094, 0.9255], ["Ga", 0.7682, 0.2173, 0.8094], ["O", 0.1182, 0.3735, 0.8671], ["O", 0.5823, 0.5135, 0.8135], ["O", 0.0209, 0.2339, 0.6706], ["Ga", 0.2484, 0.8601, 0.8774], ["Ga", 0.2866, 0.0954, 0.8309], ["O", 0.4179, 0.8046, 0.7707], ["O", 0.0734, 0.8128, 0.8818], ["O", 0.3161, 0.2596, 0.6209], ["O", 0.4309, 0.5787, 0.7721], ["Ga", 0.3662, 0.6576, 0.8922], ["O", 0.397, 0.0398, 0.781], ["O", 0.2955, 0.4817, 0.822], ["O", 0.3194, 0.158, 0.7438], ["O", 0.3414, 0.7676, 0.8655], ["Ga", 0.3687, 0.2866, 0.7098], ["O", 0.5104, 0.5362, 0.6266]]}, "definitions": "The barrier for holes is the channel's valence edge less the insulator's, and that for electrons is the insulator's conduction edge less the channel's. By our own rule, the glass's valence edge passes over one filled level for every 20 anions, which in oxides usually puts it 0.2 to 0.7 eV under the highest, and with nitrogen can put it further. Its conduction edge passes over up to as many empty levels that are spread over fewer than ten atoms.", "run_times": ["r²SCAN and HSE06 on the channel's crystal (4 atoms): 11 s on 16 vCPUs (Intel Xeon).", "melt, quench and vibrations of the glass with PET-MAD, 6 runs (125 atoms): 2,671 to 3,158 s each on 4 vCPUs (AMD EPYC).", "r²SCAN relaxation of the glass in the DFT code, 6 runs (125 atoms): 157 to 601 s each on 16 vCPUs (AMD EPYC, Intel Xeon).", "levels of the glass in the DFT code, once with HSE06 and twice with dielectric-dependent PBE0, 6 runs (125 atoms): 372 to 672 s each on 16 vCPUs (AMD EPYC).", "melt and quench of the insulator on the channel with PET-MAD, 10 runs (307 atoms): 683 to 2,522 s each on 16 vCPUs (AMD EPYC, Intel Xeon).", "r²SCAN relaxation of the stack in the DFT code, 10 runs (397 atoms): 315 to 1,356 s each on 16 vCPUs (AMD EPYC, Intel Xeon)."]}